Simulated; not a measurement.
{"material": "amorphous Y₀.₉Nb₀.₁O₀.₉₇N₀.₄₂ on GaN", "family": "amorphous insulators on GaN and silicon carbide", "design": {"channel": "GaN", "host": "Y", "guest": "Nb", "share": 0.1, "nitrogen": 0.3}, "what": "one cell of amorphous Y₀.₉Nb₀.₁O₀.₉₇N₀.₄₂", "formula": "Nb4Y37N17O40", "method": "Quenched from the melt with the learned potential PET-MAD, which also gave the vibrations, and relaxed with its cell in r²SCAN (our DFT code). The gap with vibrations is from one snapshot, so its difference from the gap at rest is noisy. A gap is at Γ. It passes over one filled level for every 20 anions, and up to as many empty ones that are spread over fewer than ten atoms. The optical permittivity is from r²SCAN in VASP.", "check_against_measurements": {"summary": "Barriers for holes were compared with 18 photoemission values from three groups, mostly of simple oxides on GaN. A change of insulator within one group's values was 0.63 eV off, against 1.03 eV for predicting no change, but among the metal oxides alone it was hardly better than predicting no change. Barriers for electrons failed the same check (1.6 eV off, no better than no change), and oxynitrides, the interface's own dipole and the other properties are unchecked.", "properties": {"barrier for holes": {"bar": "missed, with an error in a change of 0.63 eV, where 0.5 was allowed and predicting no change gives 1.03", "least_change_taken_as_resolved": "0.65 eV"}}, "failed": {"barrier for electrons": "an error in a change of 1.63 eV, against a bar of 0.50 and 1.60 for predicting no change"}}, "known_limit": "Against 12 measured cases on GaN and SiC, ten of this method's conduction edges were within about 0.8 eV, as often high as low. MgO's was about 3 eV too low, and that of an oxide of Al and Ti 1.5 eV too high. So a change in the barrier for electrons between insulators was no better than predicting none.", "caveats": ["By our own rule, a cell is partly crystallised if its cations' strongest Bragg peak is over half a perfect crystal's. Glassy ones have 0.15 to 0.4 of it, and some lie between.", "The hybrid's gaps of these glasses can miss those of real films by about 2 eV either way. Silica's is 9.9 eV against a measured 8.9 (Afanas'ev and Stesmans, 2000), and MgO's barriers on GaN are 2.3 eV for holes and 0.1 for electrons, against a measured 1.2 and 2.8 (Supardan and colleagues, 2019)."], "quench_ps": 13.8, "partly_crystallised": false, "density_g_cm3": 4.817, "optical_permittivity_zz": 4.593, "gap_ev": {"r2scan": 2.526, "hse06": 3.29, "dielectric_dependent_pbe0": 3.794, "dielectric_dependent_pbe0_with_vibrations": 3.694}, "cations": {"Nb": {"anions_around": 4.0, "median_bond_angstrom": 1.907}, "Y": {"anions_around": 5.946, "median_bond_angstrom": 2.313}}, "largest_force_left_ev_angstrom": 0.038, "structure_from_learned_potential": {"lattice_angstrom": [[11.609, 0.0, 0.0], [0.0, 11.609, 0.0], [0.0, 0.0, 11.609]], "sites_fractional": [["O", 0.336, 0.3423, 0.0248], ["Y", 0.4204, 0.7652, 0.9583], ["N", 0.0241, 0.7759, 0.7707], ["O", 0.7616, 0.8563, 0.5634], ["Y", 0.6764, 0.2938, 0.1774], ["Y", 0.1333, 0.7566, 0.4615], ["N", 0.0854, 0.531, 0.0453], ["Y", 0.3526, 0.3377, 0.5954], ["O", 0.6471, 0.0842, 0.806], ["O", 0.1146, 0.3091, 0.1543], ["Y", 0.7662, 0.2019, 0.923], ["O", 0.2609, 0.6579, 0.5727], ["Y", 0.5444, 0.0262, 0.9749], ["O", 0.3055, 0.7459, 0.3574], ["N", 0.782, 0.7108, 0.3263], ["Y", 0.7152, 0.7845, 0.9653], ["Y", 0.9015, 0.2797, 0.4551], ["Y", 0.1526, 0.3579, 0.3468], ["N", 0.7234, 0.9694, 0.0425], ["Y", 0.408, 0.6041, 0.7199], ["O", 0.043, 0.6942, 0.3007], ["O", 0.4597, 0.4935, 0.5679], ["Y", 0.4275, 0.5241, 0.0878], ["Nb", 0.2156, 0.0949, 0.9332], ["N", 0.2066, 0.1002, 0.0986], ["O", 0.0459, 0.9147, 0.4584], ["O", 0.7429, 0.3114, 0.5606], ["O", 0.3251, 0.2483, 0.2839], ["N", 0.1417, 0.9706, 0.867], ["Y", 0.814, 0.4443, 0.6972], ["Y", 0.9045, 0.7795, 0.2022], ["N", 0.7529, 0.5707, 0.556], ["Y", 0.1769, 0.6283, 0.1825], ["N", 0.8876, 0.9688, 0.2646], ["N", 0.7997, 0.6056, 0.8297], ["N", 0.8442, 0.1745, 0.1439], ["O", 0.4331, 0.9153, 0.0797], ["O", 0.5389, 0.5984, 0.3581], ["O", 0.5586, 0.8584, 0.8726], ["Y", 0.392, 0.8573, 0.5128], ["Y", 0.8772, 0.9678, 0.4636], ["Y", 0.9404, 0.4337, 0.1347], ["Nb", 0.7601, 0.0409, 0.1854], ["N", 0.2393, 0.9162, 0.6257], ["O", 0.74, 0.4159, 0.3165], ["N", 0.5753, 0.6934, 0.0861], ["Y", 0.1795, 0.4282, 0.9043], ["O", 0.3261, 0.0173, 0.4112], ["Y", 0.9375, 0.9356, 0.8728], ["Y", 0.0331, 0.206, 0.7081], ["N", 0.2876, 0.7283, 0.8219], ["O", 0.0026, 0.6471, 0.5489], ["O", 0.1532, 0.2348, 0.873], ["O", 0.9801, 0.4295, 0.3306], ["O", 0.8371, 0.5964, 0.098], ["O", 0.5876, 0.2094, 0.0199], ["O", 0.5169, 0.7584, 0.6203], ["Y", 0.355, 0.071, 0.6947], ["Y", 0.6162, 0.2056, 0.661], ["O", 0.4433, 0.2452, 0.7301], ["O", 0.2729, 0.4534, 0.7374], ["O", 0.5335, 0.8749, 0.3784], ["Nb", 0.1805, 0.8327, 0.7608], ["O", 0.2796, 0.4927, 0.2572], ["O", 0.9823, 0.363, 0.6047], ["Y", 0.6777, 0.5911, 0.2147], ["O", 0.6373, 0.1215, 0.2732], ["Y", 0.1217, 0.5219, 0.636], ["Y", 0.4933, 0.0949, 0.4063], ["O", 0.5081, 0.2687, 0.4906], ["Y", 0.624, 0.4374, 0.4733], ["O", 0.5857, 0.4425, 0.1199], ["O", 0.9212, 0.1286, 0.838], ["O", 0.7881, 0.8587, 0.797], ["Y", 0.6263, 0.9123, 0.704], ["N", 0.0601, 0.1874, 0.3667], ["Y", 0.89, 0.5794, 0.4132], ["N", 0.6797, 0.3452, 0.8112], ["Y", 0.4546, 0.8006, 0.2227], ["O", 0.9171, 0.8053, 0.0098], ["O", 0.2156, 0.1835, 0.6205], ["O", 0.3714, 0.0876, 0.8888], ["O", 0.9356, 0.1189, 0.5652], ["N", 0.474, 0.5255, 0.8992], ["Y", 0.3567, 0.5701, 0.4215], ["Y", 0.9697, 0.6347, 0.9209], ["Y", 0.0206, 0.1146, 0.2028], ["Y", 0.6463, 0.7338, 0.4653], ["O", 0.2245, 0.4354, 0.4949], ["Nb", 0.2634, 0.2496, 0.1407], ["Y", 0.4908, 0.3243, 0.8905], ["O", 0.3315, 0.6898, 0.1085], ["O", 0.7978, 0.3666, 0.0316], ["Y", 0.687, 0.5004, 0.9451], ["Y", 0.8549, 0.7225, 0.6766], ["O", 0.0345, 0.486, 0.8015], ["Y", 0.1614, 0.0617, 0.4801], ["N", 0.511, 0.0309, 0.5929]]}, "structure_after_r2scan": {"lattice_angstrom": [[11.463, -0.181, 0.176], [-0.181, 11.677, 0.017], [0.176, 0.017, 11.695]], "sites_fractional": [["O", 0.3341, 0.3425, 0.0233], ["Y", 0.4152, 0.7644, 0.9612], ["N", 0.0239, 0.7723, 0.7713], ["O", 0.7649, 0.8576, 0.5625], ["Y", 0.6716, 0.2941, 0.1746], ["Y", 0.1362, 0.7606, 0.466], ["N", 0.0855, 0.5292, 0.0483], ["Y", 0.352, 0.3376, 0.599], ["O", 0.6462, 0.0847, 0.8045], ["O", 0.1131, 0.3053, 0.159], ["Y", 0.7661, 0.2017, 0.9232], ["O", 0.262, 0.6573, 0.5744], ["Y", 0.5418, 0.0266, 0.9731], ["O", 0.3094, 0.7443, 0.3616], ["N", 0.7859, 0.7077, 0.3232], ["Y", 0.7118, 0.7893, 0.9673], ["Y", 0.9033, 0.2797, 0.4621], ["Y", 0.1568, 0.3541, 0.3479], ["N", 0.723, 0.9759, 0.0382], ["Y", 0.4108, 0.6061, 0.7203], ["O", 0.0446, 0.7001, 0.303], ["O", 0.4608, 0.4944, 0.5686], ["Y", 0.4263, 0.5245, 0.0878], ["Nb", 0.2121, 0.0995, 0.9299], ["N", 0.1974, 0.0972, 0.0951], ["O", 0.0444, 0.9153, 0.4561], ["O", 0.7409, 0.3156, 0.5584], ["O", 0.3213, 0.2454, 0.2789], ["N", 0.1456, 0.9754, 0.854], ["Y", 0.8124, 0.4474, 0.6954], ["Y", 0.9095, 0.7838, 0.2024], ["N", 0.7531, 0.572, 0.5538], ["Y", 0.1737, 0.6207, 0.1889], ["N", 0.8822, 0.9711, 0.2601], ["N", 0.801, 0.6037, 0.8267], ["N", 0.8465, 0.1796, 0.1424], ["O", 0.4312, 0.9135, 0.0808], ["O", 0.5423, 0.5959, 0.3616], ["O", 0.558, 0.8585, 0.8738], ["Y", 0.3982, 0.8557, 0.5148], ["Y", 0.8776, 0.9742, 0.4609], ["Y", 0.9369, 0.4281, 0.138], ["Nb", 0.7589, 0.0445, 0.1813], ["N", 0.236, 0.913, 0.6184], ["O", 0.7403, 0.42, 0.3083], ["N", 0.5744, 0.6937, 0.0887], ["Y", 0.1807, 0.4313, 0.9042], ["O", 0.3311, 0.0124, 0.407], ["Y", 0.9385, 0.9365, 0.8738], ["Y", 0.0317, 0.2043, 0.707], ["N", 0.2901, 0.7348, 0.8201], ["O", 0.0052, 0.6437, 0.5497], ["O", 0.1543, 0.2378, 0.8697], ["O", 0.9865, 0.431, 0.3324], ["O", 0.8371, 0.5898, 0.0935], ["O", 0.5836, 0.2093, 0.0195], ["O", 0.5203, 0.7588, 0.6203], ["Y", 0.3515, 0.0688, 0.6971], ["Y", 0.6171, 0.2055, 0.6622], ["O", 0.4417, 0.245, 0.7297], ["O", 0.2729, 0.4545, 0.7356], ["O", 0.5406, 0.8721, 0.3776], ["Nb", 0.1806, 0.8329, 0.7589], ["O", 0.281, 0.4922, 0.2614], ["O", 0.9832, 0.3623, 0.6091], ["Y", 0.6771, 0.5899, 0.214], ["O", 0.6357, 0.122, 0.2712], ["Y", 0.1225, 0.5209, 0.6369], ["Y", 0.4972, 0.0953, 0.4093], ["O", 0.5059, 0.2685, 0.4908], ["Y", 0.624, 0.4389, 0.4714], ["O", 0.5823, 0.442, 0.1205], ["O", 0.9226, 0.1268, 0.8418], ["O", 0.7896, 0.8588, 0.7958], ["Y", 0.6295, 0.9128, 0.7048], ["N", 0.0564, 0.1822, 0.3726], ["Y", 0.8943, 0.5814, 0.4102], ["N", 0.6803, 0.3436, 0.8104], ["Y", 0.4551, 0.8017, 0.2235], ["O", 0.9147, 0.8063, 0.0097], ["O", 0.2157, 0.1785, 0.6195], ["O", 0.3716, 0.0928, 0.8903], ["O", 0.921, 0.1215, 0.5724], ["N", 0.4714, 0.5254, 0.8985], ["Y", 0.3575, 0.5701, 0.4247], ["Y", 0.9683, 0.6327, 0.9242], ["Y", 0.0187, 0.118, 0.2058], ["Y", 0.6512, 0.7331, 0.4644], ["O", 0.2258, 0.4313, 0.4966], ["Nb", 0.2614, 0.246, 0.1376], ["Y", 0.4901, 0.3228, 0.8891], ["O", 0.3294, 0.6876, 0.1131], ["O", 0.7953, 0.3648, 0.0294], ["Y", 0.689, 0.5003, 0.9471], ["Y", 0.8558, 0.7235, 0.6764], ["O", 0.0366, 0.4879, 0.8053], ["Y", 0.1672, 0.0595, 0.4768], ["N", 0.51, 0.0288, 0.5947]]}, "run_times": ["r²SCAN and HSE06 on the channel's crystal in our DFT code (4 atoms): 11 s on 16 vCPUs (Intel Xeon).", "melt, quench and vibrations of the glass with PET-MAD, 6 runs (98 atoms): 1,819 to 2,368 s each on 4 vCPUs (AMD EPYC).", "r²SCAN relaxation of the glass in our DFT code, 6 runs (98 atoms): 148 to 951 s each on 16 vCPUs (Intel Xeon).", "levels of the glass in our DFT code, once with HSE06 and twice with dielectric-dependent PBE0, 6 runs (98 atoms): 269 to 568 s each on 16 vCPUs (Intel Xeon).", "melt and quench of the insulator on the channel with PET-MAD, 10 runs (276 atoms): 1,050 to 1,590 s each on 16 vCPUs (AMD EPYC).", "r²SCAN relaxation of the stack in our DFT code, 10 runs (366 atoms): 357 to 1,504 s each on 16 vCPUs (AMD EPYC, Intel Xeon)."]}